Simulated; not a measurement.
{"formula": "CuNiGaF6", "space_group": "P-31c", "property": "magnetic ground state among collinear orders", "method": {"name": "r²SCAN+U (U = 2.4 eV on Ni)", "program": "dft", "known_error": "On oxides and halides with a U in our tests, it told rightly whether a magnet has a net moment or is an antiferromagnet in 158 of 184, missed measured ordered moments by 0.3 μB on average, and gave an order to 10 of 11 that really have none. Its competing phases and elements may have used any of our builds. Put on one zero, their energies agreed within 0.13 meV per atom in nine of ten, but about one magnetic run in fifty ended in another state."}, "notes": ["The moments are spins alone, and a site's is that within a sphere whose radius is about 0.4 of its atom's shortest bond.", "In our tests on five chlorides and bromides, the gap in r²SCAN with a U was up to 1.5 eV too narrow. We have tested no fluoride, whose gap may be several eV too narrow."], "caution": "Some of these results are doubtful; see the notes after them.", "values": {"magnetic_order": "antiferromagnetic", "kind_of_order_is_decided_in_this_method": false, "net_moment_μB_per_formula_unit": 0.0, "site_moments_μB": {"Ni": [1.73, -1.73]}, "list_of_orders": [{"order": "the ground state's order (spins opposed in none of the Ni–Ni pairs at 5.15 Å and all at 5.49 Å)", "energy_meV_per_magnetic_atom": -0.2}, {"order": "spins opposed in 2/3 of the Ni–Ni pairs at 5.15 Å and 2/3 at 5.49 Å", "energy_meV_per_magnetic_atom": -0.2}, {"order": "spins opposed in 2/3 of the Ni–Ni pairs at 5.15 Å and half at 5.49 Å", "energy_meV_per_magnetic_atom": -0.1}, {"order": "spins opposed in none of the Ni–Ni pairs at 5.15 Å and half at 5.49 Å", "energy_meV_per_magnetic_atom": -0.1}, {"order": "parallel spins", "energy_meV_per_magnetic_atom": 0}]}, "structure": {"cell": {"a": 5.154, "c": 9.231}, "sites": [["Cu", "2b", 0, 0, 0], ["Ni", "2c", "1/3", "2/3", 0.25], ["Ga", "2d", "2/3", "1/3", 0.25], ["F", "12i", 0.0162, 0.366, 0.6372]], "relaxed_in": "r²SCAN+U (U = 2.4 eV on Ni)", "starting_structure": "a calculated one from the Alexandria database"}, "ground_state": {"method": "r²SCAN+U", "program": "dft", "energy_above_hull_meV_per_atom": 117}, "notes_on_the_results": {"notes": ["By their coarse meshes of k-points, the list's energies can be several meV off.", "The lowest orders that were compared lie within 1 meV per magnetic atom of each other, so in this method the crystal would order only below about 10 K, if at all, unless other pairs of spins couple more strongly.", "The magnetic order is undecided, since the lowest states are too close to rank with confidence. One of them has a net moment of 2.0 μB per formula unit, and the values are for another. Spins are parallel out to 5.15 Å, and opposed in all of the Ni–Ni pairs at 5.49 Å and in all at 7.53 Å. The spins form alternating (001) layers, 4.6 Å apart.", "This is the lowest state found from seven collinear starts. The list's distances and energies, per Ni, are from rougher runs with fewer k-points, on the structure relaxed from parallel spins. With the full k-points, and relaxed only where that promised a gain, this state lies 0.2 meV per Ni below parallel spins. Relaxing this order promised next to no gain, so its structure is the one to which the parallel start relaxed. The gap depends on the order: in r²SCAN+U and on the same k-points, another state, with a net moment of 2.0 μB per formula unit, has a gap that is 0.06 eV narrower. The list leaves out further states, from −0.1 up.", "The electrons with a U may settle in several states, and this is the lowest that a search found in this cell."]}}